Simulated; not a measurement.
{"material": "amorphous C₆₁Si₃₉ at 2.719 g/cm³", "family": "covalent amorphous films", "design": {"base": "Si", "second": "C", "second_percent": 61, "third": null, "third_percent": 0, "fourth": null, "fourth_percent": 0, "packing": 101}, "nominal_atomic_percent": {"C": 61.0, "Si": 39.0}, "method": "One cell of this glass, which learned potentials quenched from the melt and DFT then relaxed. One cell's values scatter about the glass's. Springs hindered gas molecules from forming while it was hot, and where there is Si they also hinder any O from bonding to C or H. The density is an input. So fast a quench leaves far more dangling bonds than a real film has, and the composition may really crystallise or unmix. VASP then calculated the cells in r²SCAN+rVV10 at one k-point, without spin. A cell counts as relaxed if no force is over 0.15 eV/Å. A learned potential proposes how the ions follow a strain or a field, and directions in which it slides are pinned. That can leave one cell's modulus a fifth too high. The moduli are Voigt's averages, an upper bound. Neighbours are counted within 0.4 Å of the sum of their covalent radii but not across four-membered rings, and their means are over the atoms other than hydrogen. The mean bond length averages each kind of bond's median, and leaves out bonds to hydrogen. The formation energy is from the elements' crystals and molecules, whose runs had their own cutoff and k-meshes, with no correction. The electrons' responses are plain r²SCAN's. The spectrum is of independent electrons on a finer mesh, with the empty bands raised by HSE06's shift. The index is at 633 nm, from ε∞ in a finite field, with that spectrum's dispersion. A defect's absorption can pull a cell's index below √ε∞.", "check_against_measurements": {"summary": "Against measurements on deposited films, at their measured densities, this method's mean error, and its root-mean-square error in a change, were: Young's modulus 15% high and 31% (9 cases, and 4 with no value); index 31% high and 76% (10 cases, and 7 with no value); dielectric constant κ 4% low and 23% (13 cases, and 1 with no value). Over amorphous materials of all sorts, they were 1% high and 2% for 50 bond lengths, and 1% high and 13% for 53 coordination numbers. The index did no better than predicting no change. No formation energy or thermal conductivity was compared.", "properties": {"Young's modulus": {"bar": "missed, with an error in a change of 31%, against a bar of 22% and 143% for predicting no change", "least_change_taken_as_resolved": "37%"}, "dielectric constant κ": {"bar": "missed, with an error in a change of 23%, against a bar of 15% and 40% for predicting no change", "least_change_taken_as_resolved": "27%"}, "mean bond length": {"bar": "missed, with an error in a change of 2.7% among films, against a bar of 2% and 22% for predicting no change", "least_change_taken_as_resolved": "4%"}, "mean coordination number": {"bar": "missed, with an error in a change of 13% (15% among films), against a bar of 10% and 69% for predicting no change", "least_change_taken_as_resolved": "17%"}}, "failed": {"refractive index": "an error in a change of 76%, against a bar of 3.5% and 18% for predicting no change"}}, "atoms_in_the_cell": {"C": 61, "Si": 39}, "density_g_per_cm3": 2.719, "youngs_modulus_gpa": 247.919, "mean_coordination": 3.62, "mean_bond_length_angstrom": 1.826, "formation_energy_ev_per_atom": 0.376, "pressure_gpa": -1.998, "bulk_modulus_gpa": 142.14, "shear_modulus_gpa": 102.505, "hse06_gap_between_levels_at_gamma_ev": 0.384, "failures": ["It gave no response to a field. Its ε∞ was very uneven or far too large, as a level in the gap can make it, and is left out."], "structure_from_the_learned_potential": {"cubic_cell_side_angstrom": 10.374, "positions_angstrom": {"C": [[6.356, 8.125, 9.755], [9.134, 4.679, 8.612], [6.352, 9.056, 0.545], [6.918, 7.52, 3.884], [1.635, 10.276, 4.323], [5.971, 2.421, 3.684], [9.828, 8.02, 4.017], [4.66, 6.417, 0.922], [3.641, 3.695, 2.176], [0.689, 2.719, 3.726], [1.698, 3.549, 9.813], [4.405, 6.242, 8.32], [4.931, 9.942, 4.268], [3.182, 9.916, 6.754], [5.906, 8.549, 1.737], [9.365, 7.832, 0.607], [5.535, 2.134, 9.714], [8.801, 1.599, 7.988], [9.743, 6.024, 2.565], [1.583, 7.25, 8.289], [2.342, 4.769, 10.061], [5.428, 7.2, 1.956], [1.018, 7.334, 6.93], [8.657, 5.745, 1.708], [8.102, 4.425, 1.852], [7.257, 6.744, 10.116], [1.508, 2.489, 0.364], [3.162, 0.863, 2.187], [7.755, 6.994, 4.934], [0.118, 7.995, 1.518], [3.515, 1.713, 8.587], [3.42, 9.053, 9.909], [7.1, 5.818, 7.159], [0.387, 10.137, 9.229], [6.775, 4.041, 1.243], [9.05, 7.427, 5.101], [7.128, 5.945, 5.79], [5.728, 8.204, 6.652], [7.893, 0.152, 2.659], [1.017, 1.823, 6.771], [10.131, 3.68, 3.037], [10.29, 0.617, 1.926], [9.39, 0.146, 2.848], [8.613, 8.169, 8.146], [9.538, 10.0, 6.148], [10.118, 4.462, 6.198], [6.345, 0.306, 7.182], [1.299, 8.542, 1.054], [10.103, 7.429, 2.822], [8.382, 6.831, 0.745], [5.516, 3.292, 6.951], [0.18, 5.031, 3.067], [6.485, 4.991, 4.907], [3.346, 2.227, 4.958], [2.474, 4.48, 7.079], [9.625, 4.552, 7.401], [4.196, 2.113, 9.879], [8.273, 2.189, 5.201], [8.793, 3.414, 2.585], [5.847, 5.342, 3.66], [6.012, 6.704, 3.174]], "Si": [[7.566, 0.11, 0.732], [1.894, 5.684, 3.724], [0.139, 1.314, 0.166], [2.475, 3.44, 3.778], [8.057, 0.866, 6.539], [4.459, 1.273, 3.722], [3.284, 10.287, 8.536], [1.979, 2.909, 7.99], [8.179, 6.371, 8.528], [10.218, 9.793, 4.426], [8.895, 2.783, 9.288], [3.891, 3.656, 6.07], [2.678, 5.702, 8.516], [9.662, 8.208, 6.661], [6.611, 3.207, 5.354], [5.087, 9.756, 6.108], [2.281, 0.9, 5.759], [10.177, 2.735, 5.488], [4.305, 5.515, 4.817], [7.781, 1.933, 3.376], [5.425, 1.742, 7.934], [3.162, 2.287, 1.053], [5.47, 3.834, 2.61], [6.783, 8.803, 7.957], [5.771, 4.87, 8.079], [2.923, 9.364, 1.49], [4.462, 6.994, 6.63], [6.532, 9.273, 3.315], [1.235, 5.572, 6.024], [7.056, 2.445, 0.24], [1.392, 1.089, 2.937], [6.089, 5.295, 0.035], [2.597, 8.213, 6.119], [3.13, 5.29, 1.311], [3.146, 9.013, 3.893], [9.172, 9.165, 9.668], [4.582, 7.518, 9.708], [1.537, 8.615, 9.589], [10.267, 0.625, 7.606]]}}, "structure_relaxed_by_dft": {"cubic_cell_side_angstrom": 10.374, "positions_angstrom": {"C": [[6.361, 8.14, 9.738], [9.163, 4.686, 8.618], [6.355, 9.067, 0.546], [6.896, 7.517, 3.857], [1.65, 10.235, 4.329], [5.97, 2.407, 3.7], [9.783, 8.045, 3.998], [4.637, 6.42, 0.915], [3.658, 3.688, 2.189], [0.72, 2.756, 3.741], [1.682, 3.578, 9.841], [4.472, 6.189, 8.326], [4.912, 9.927, 4.267], [3.185, 9.961, 6.786], [5.883, 8.559, 1.723], [9.381, 7.793, 0.564], [5.544, 2.107, 9.725], [8.762, 1.542, 8.016], [9.721, 6.033, 2.543], [1.757, 7.343, 8.181], [2.325, 4.806, 10.072], [5.41, 7.197, 1.95], [0.933, 7.29, 6.89], [8.653, 5.726, 1.681], [8.102, 4.422, 1.856], [7.235, 6.759, 10.1], [1.477, 2.523, 0.395], [3.169, 0.86, 2.181], [7.727, 7.0, 4.911], [0.141, 7.976, 1.495], [3.48, 1.774, 8.624], [3.456, 9.092, 9.894], [7.143, 5.779, 7.15], [0.405, 10.128, 9.224], [6.771, 4.028, 1.259], [9.011, 7.47, 5.077], [7.139, 5.922, 5.772], [5.703, 8.2, 6.619], [7.889, 0.158, 2.663], [1.005, 1.824, 6.769], [10.138, 3.693, 3.043], [10.299, 0.617, 1.921], [9.399, 0.147, 2.845], [8.589, 8.171, 8.151], [9.517, 9.991, 6.151], [10.096, 4.458, 6.174], [6.318, 0.287, 7.168], [1.327, 8.488, 1.018], [10.075, 7.45, 2.797], [8.382, 6.82, 0.709], [5.53, 3.272, 6.964], [0.167, 5.058, 3.063], [6.454, 4.99, 4.915], [3.35, 2.21, 4.967], [2.483, 4.475, 7.074], [9.645, 4.566, 7.396], [4.198, 2.173, 9.9], [8.277, 2.171, 5.201], [8.798, 3.409, 2.606], [5.789, 5.347, 3.669], [5.979, 6.698, 3.159]], "Si": [[7.575, 0.135, 0.733], [1.87, 5.729, 3.698], [0.135, 1.309, 0.158], [2.529, 3.453, 3.779], [8.034, 0.851, 6.546], [4.457, 1.269, 3.733], [3.33, 10.361, 8.554], [1.967, 2.908, 8.003], [8.189, 6.369, 8.519], [10.22, 9.804, 4.436], [8.938, 2.758, 9.299], [3.905, 3.623, 6.093], [2.727, 5.695, 8.501], [9.644, 8.192, 6.672], [6.623, 3.193, 5.364], [5.05, 9.755, 6.102], [2.269, 0.899, 5.763], [10.157, 2.729, 5.486], [4.259, 5.485, 4.818], [7.778, 1.935, 3.386], [5.448, 1.727, 7.954], [3.16, 2.312, 1.055], [5.474, 3.824, 2.622], [6.772, 8.81, 7.933], [5.829, 4.827, 8.094], [2.949, 9.379, 1.461], [4.484, 6.956, 6.645], [6.515, 9.286, 3.314], [1.23, 5.541, 6.034], [7.067, 2.463, 0.226], [1.403, 1.088, 2.938], [6.09, 5.286, 0.045], [2.546, 8.204, 6.48], [3.114, 5.304, 1.349], [3.146, 8.999, 3.879], [9.169, 9.177, 9.669], [4.6, 7.517, 9.7], [1.582, 8.648, 9.549], [10.257, 0.622, 7.616]]}}, "run_times": ["melt and quenches on learned NEPs in LAMMPS, and an anneal on PET-MAD-S 1.6, 6 runs (100 atoms): 2,882 to 3,192 s each on 4 vCPUs (Intel Xeon).", "r²SCAN+rVV10 relaxation in VASP, 6 runs (100 atoms): 489 to 1,065 s each on 16 vCPUs (AMD EPYC, Intel Xeon).", "r²SCAN response to a field in VASP, 2 runs (100 atoms): 924 to 2,407 s each on 16 vCPUs (AMD EPYC).", "r²SCAN+rVV10 force constants in VASP, 2 runs (100 atoms): 596 to 604 s each on 16 vCPUs (AMD EPYC).", "r²SCAN+rVV10 elastic constants in VASP, 6 runs (100 atoms): 677 to 862 s each on 16 vCPUs (AMD EPYC).", "HSE06 levels in VASP, 4 runs (100 atoms): 81 to 105 s each on 16 vCPUs (AMD EPYC).", "r²SCAN optical spectrum in VASP, 4 runs (100 atoms): 297 to 447 s each on 16 vCPUs (AMD EPYC, Intel Xeon).", "r²SCAN response to a field in VASP, with no result, 2 runs: 43 to 81 s each on 16 vCPUs (AMD EPYC, Intel Xeon)."]}